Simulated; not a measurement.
{"formula": "MnCo2Zn", "space_group": "P4/mmm", "property": "magnetic ground state among collinear orders", "method": {"name": "r²SCAN", "program": "dft", "known_error": "On metals of V to Ni other than oxides and halides in our tests, it told rightly whether a magnet has a net moment or is an antiferromagnet in 82 of 96, made strong magnets' net moments 14% too large on average, and gave moments to 13 of 22 that have no magnetic order. Its competing phases and elements may have used any of our builds. Put on one zero, their energies agreed within 0.13 meV per atom in nine of ten, but about one magnetic run in fifty ended in another state."}, "notes": ["The moments are spins alone, and a site's is that within a sphere whose radius is about 0.4 of its atom's shortest bond.", "r²SCAN puts the magnetic metals Cr, Fe and Co too low in energy beside many of their compounds, so one that has been made can seem unstable, most of all where that element is among its competing phases.", "Plain r²SCAN's moments in the antiferromagnetic metals that we tested were about right where the measured ones are large, but 1 to 2 μB too high where those are about 2 μB or less. Plain r²SCAN also gives moments, small or large, to many metals that have no magnetic order."], "caution": "Some of these results are doubtful; see the notes after them.", "values": {"magnetic_order": "antiferromagnetic", "kind_of_order_is_decided_in_this_method": false, "net_moment_μB_per_formula_unit": 0.0, "site_moments_μB": {"Mn": [2.94, -2.94], "Co": [1.16, -1.16]}, "list_of_orders": [{"order": "parallel spins (1.6 μB on Co)", "energy_meV_per_magnetic_atom": 0}, {"order": "the ground state's order (spins opposed in none of the Co–Mn pairs at 2.48 Å, none of the Co–Co pairs at 2.82 Å, all at 2.86 Å and none at 2.88 Å)", "energy_meV_per_magnetic_atom": 0.7}, {"order": "spins opposed in 1/4 of the Co–Mn pairs at 2.48 Å, none of the Co–Co pairs at 2.82 Å, none at 2.86 Å and half at 2.88 Å (1.5 μB on Co)", "energy_meV_per_magnetic_atom": 14.8}]}, "structure": {"cell": {"a": 2.87, "c": 5.625}, "sites": [["Mn", "1a", 0, 0, 0], ["Co", "2h", 0.5, 0.5, 0.2437], ["Zn", "1b", 0, 0, 0.5]], "relaxed_in": "r²SCAN", "starting_structure": "a calculated one from the Alexandria database"}, "ground_state": {"method": "r²SCAN", "program": "dft", "energy_above_hull_meV_per_atom": 138}, "notes_on_the_results": {"notes": ["By their coarse meshes of k-points, the list's energies can be several meV off.", "The magnetic order is undecided, since the lowest states are too close to rank with confidence. One of them has a net moment of 5.8 μB per formula unit, and the values are for another. Spins are parallel out to 2.74 Å, and opposed in 1/5 of the Co–Co pairs at 2.87 Å and in none at 3.97 Å. The spins form (001) layers 1.4 to 2.9 Å apart, three up and three down.", "This is the lowest state found from 14 collinear starts. The list's distances and energies, per Mn or Co atom, are from rougher runs with fewer k-points, on the structure relaxed from parallel spins. With the two compared states relaxed and with the full k-points, this state lies 3.0 meV per Mn or Co atom below parallel spins. The list leaves out further states, from +42 up."]}}